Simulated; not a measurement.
{"formula": "Y2S3", "space_group": "P2_1/m", "property": "large polarons", "method": {"name": "r²SCAN, by Fröhlich's model and Feynman's solution of it, from the band masses, the Born charges and the vibrations at Γ", "program": "dft", "known_error": "In our tests on six simple semiconductors and halides, the electrons' coupling lay within 20% of the value that follows from measurements in five (listed by Devreese, arXiv:cond-mat/0004497) and was half of it in CuCl (whose measured phonon we took from memory), and holes, edges of d or f bands and compounds of Pb, Bi or Po weren't tested."}, "notes": ["Masses are in electron masses, at the polar phonons' energy from each band edge, and α is the Fröhlich coupling. The model leaves out short-range forces, which can trap a carrier whatever its α.", "The remaining notes are on the crystal's structure and ground state.", "A real form can lie above another if it is made at high pressure or temperature. DFT can also misrank two forms, as r²SCAN puts rutile above anatase, and hcp Co above bcc.", "The gap in r²SCAN is typically 20 to 30% too narrow, by our tests."], "caution": "The crystal's structure or ground state is in some doubt; see the notes after the results.", "values": {"electron_frohlich_coupling": 1.69, "electron_polaron_binding_meV": 67, "electron_polaron_mass_m_e": 1.1, "hole_frohlich_coupling": 1.94, "hole_polaron_binding_meV": 77, "hole_polaron_mass_m_e": 1.6, "mean_longitudinal_polar_phonon_meV": 39}, "structure": {"cell": {"a": 10.201, "b": 4.033, "c": 17.646, "beta": 98.63}, "sites": [["Y", "2e", 0.013, 0.25, 0.101], ["Y", "2e", 0.3112, 0.25, 0.4798], ["Y", "2e", 0.3126, 0.25, 0.7796], ["Y", "2e", 0.3757, 0.25, 0.0699], ["Y", "2e", 0.6702, 0.25, 0.7185], ["Y", "2e", 0.9513, 0.25, 0.3852], ["S", "2e", 0.1323, 0.25, 0.9687], ["S", "2e", 0.1816, 0.25, 0.3184], ["S", "2e", 0.2306, 0.25, 0.6273], ["S", "2e", 0.4484, 0.25, 0.9248], ["S", "2e", 0.4928, 0.25, 0.2319], ["S", "2e", 0.5491, 0.25, 0.5757], ["S", "2e", 0.7897, 0.25, 0.8687], ["S", "2e", 0.8619, 0.25, 0.2177], ["S", "2e", 0.8844, 0.25, 0.5327]], "relaxed_in": "r²SCAN", "starting_structure": "a measured one from the Crystallography Open Database"}, "ground_state": {"method": "r²SCAN", "program": "dft", "energy_above_hull_meV_per_atom": 9, "magnetic_order": "none"}, "notes_on_the_results": {"notes": ["ε∞ is 5.95 and ε₀ is 15.1, and 1/ε∞ − 1/ε₀, as a mean over directions, is 0.102. The longitudinal polar modes that screen most lie between 32 and 45 meV.", "Electrons, at Γ: the conductivity mass is 0.73, and α uses ⟨√m⟩² = 0.76. Summed over the polar modes, α is 1.69, and with a mean phonon of 39 meV the length √(ħ/2mω) is 11.4 Å. The polaron is bound by 66.6 meV, and its mass is 1.1. With the band's anisotropy, the coupling adds to the polaron's mass, to first order, as α = 1.95 would in a round band. By direction and band, the masses run from about 0.38 to 2.2 or more, so one mass stands for them only roughly.", "Holes, at Γ: the conductivity mass is 1.1, and α uses ⟨√m⟩² = 1.0. Summed over the polar modes, α is 1.94, and with a mean phonon of 39 meV the length √(ħ/2mω) is 9.8 Å. The polaron is bound by 77.5 meV, and its mass is 1.6. With the band's anisotropy, the coupling adds to the polaron's mass, to first order, as α = 2.16 would in a round band. By direction and band, the masses run from about 0.55 to 2.1 or more, so one mass stands for them only roughly.", "Each band within 0.12 eV of an edge is calculated out to 0.4 Å⁻¹ from it, and interpolated smoothly between the calculated directions. The conductivity mass is from the carriers' mean squared speed in those bands, by Boltzmann's weights. Their kT is set to two fifths of the phonons' energy, so that a parabolic band's current would be carried at that energy.", "For the coupling and the range of masses, a band is taken as a parabola in each direction, which understates α and the polaron's mass where it flattens further out. Where it doesn't reach the phonons' energy, the parabola is fitted where it comes nearest to that, and is rough. In the coupling, a split-off band counts by its Boltzmann factor at 300 K, or is left out if it's over 0.04 eV away and flat in some direction. A polaron's mass is the conductivity mass times the factor that Feynman's whole solution gives for the ellipsoid that best fits its band.", "The remaining notes are on the crystal's structure and ground state.", "The crystal lies 9 meV per atom above another structure of this formula, one built by analogy with a form of Tm₂S₃, in space group Ia-3."]}, "run_times": {"this_property": ["r²SCAN DFPT Γ-point phonons, permittivity and Born charges with their ground state (30 atoms, 24 k-points, further k-points of its own for the field's response): 3.7 min on 16 vCPUs (Intel Xeon).", "r²SCAN single point with band energies (30 atoms, 16 k-points, bands at 105 k-points): 35 s on 16 vCPUs (AMD EPYC).", "Together these used 68 vCPU-minutes."]}}